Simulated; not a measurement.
{"formula": "AlN", "space_group": "P6_3mc", "property": "point defect", "of": {"defect": "interstitial H"}, "method": {"name": "HSE06 supercell at one k-point, with the atoms relaxed from where r²SCAN left them after a search in PBEsol, and corrected for its size, with r²SCAN's changes of energy in a larger supercell of 156 atoms", "program": "VASP 6.6.1, with our DFT code for the band gap and the permittivities, and pydefect 0.10.1 for the correction", "known_error": "Hydrogen's levels were 0.09 eV from measured ones on average in eight semiconductors, though in wide gaps it came out deep where a shallow state is also seen; those tests had no larger supercell and no relaxation in the hybrid."}, "notes": ["Charges from +1 to −1 were calculated, in a supercell of 64 atoms whose images lie 9.6 Å apart. There, at one mean-value k-point, away from Γ, VASP relaxed eleven defect structures with PBEsol, and then, with r²SCAN, the best at each charge that the defect held. A relaxation stops, often at its first step in the second functional, once it is predicted to gain under 4 meV more in the first or 8 meV in the second, and that gain is counted. One that runs out of steps may have up to 50 meV left. The size correction (after Kumagai and Oba) uses a static permittivity of 7.7 to 9.1 by axis.", "Only the nearest neighbours are listed, so longer bonds may be left out.", "The remaining notes are on the crystal's structure and ground state.", "The gap in r²SCAN is typically 20 to 30% too narrow, by our tests."], "caution": "Some of these results are doubtful; see the notes after them.", "values": {"host_band_gap_eV": 5.6, "stable_charges": [1, -1], "transition_levels": [{"charges": "+1/-1", "above_valence_band_eV": 3.17, "below_conduction_band_eV": 2.43}]}, "structure": {"cell": {"a": 3.107, "c": 4.979}, "sites": [["Al", "2b", "1/3", "2/3", 0], ["N", "2b", "1/3", "2/3", 0.3816]], "relaxed_in": "r²SCAN", "starting_structure": "a measured one from the Crystallography Open Database"}, "ground_state": {"method": "r²SCAN", "program": "our DFT code", "energy_above_hull_meV_per_atom": 0, "magnetic_order": "none"}, "notes_on_the_results": {"notes": ["VASP then relaxed the perfect cell and three of the defect's structures in HSE06, on the same lattice. The perfect cell's atoms hardly moved. The valence-band top is the perfect cell's highest level, moved by r²SCAN's step from its k-point to the true top, and the gap of 5.6 eV is HSE06's by our DFT code.", "With r²SCAN, VASP also relaxed the states that are stable or nearly so in a larger supercell, of 156 atoms whose images lie 12.3 Å apart, and corrected them likewise. That changed their energies by −0.01 eV at +1, 0.00 eV at 0 and −0.01 eV at −1. HSE06 wasn't run in that cell, and its energies at those charges are given the same changes.", "As the Fermi level rises through the gap, the defect's charge goes from +1 to −1. (+1/−1) lies 3.17 eV above the valence-band top and 2.43 eV below the conduction-band bottom. It takes more than one electron at once (negative U), and there the charge 0 lies 0.76 eV higher.", "Counting from the valence-band top, the study from r²SCAN's energies, in the same gap, has (+1/−1) at 3.20 eV.", "At a charge of +1, it has 1 N at 1.04 Å. At a charge of −1, it has 3 Al at 1.76 Å.", "The defect's own relaxation in HSE06 gained 0.00 eV at +1, 0.00 eV at 0 and 0.00 eV at −1.", "From H₂ gas at 1000 K and 1 bar, whatever else that would form, H⁺ costs −0.18 eV with the Fermi level at the valence-band top.", "HSE06 often makes so wide a gap too narrow, by a few tenths of an eV or, in the widest, by over 2 eV, so levels may lie further from one edge or both than is given, and one just inside the true gap may be missed.", "The remaining notes are on the crystal's structure and ground state.", "Only estimates put some other structures of this formula higher, so one may still be lower. They rest partly on a stored DFT result in our DFT code's r²SCAN, and partly on structures that a learned potential relaxed, and DFT didn't."]}, "run_times": {"this_property": ["Our DFT code, r²SCAN single point (4 atoms, 320 k-points): 4 s on 4 vCPUs (AMD EPYC).", "Our DFT code, HSE06 single point (4 atoms, 144 k-points): 3 s on 16 vCPUs (AMD EPYC).", "Our DFT code, r²SCAN single point with band energies (4 atoms, 600 k-points, bands at 4 k-points): 4 s on 4 vCPUs (AMD EPYC).", "Our DFT code, r²SCAN DFPT Γ-point phonons, permittivity and Born charges with their ground state (4 atoms, 320 k-points, 320-point k-mesh for the density and further k-points of its own for the field's response): 8 s on 4 vCPUs (Intel Xeon).", "pydefect, finite-size charge corrections, 15 runs: 2 to 3 s each on 4 vCPUs, summing to 33 s.", "Its runs, timed or not, include those on the perfect crystal, and the semilocal search for the defect's structures."]}}